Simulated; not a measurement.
{"formula": "Ba4Pd3", "space_group": "R-3m", "property": "Bader charges", "method": {"name": "r²SCAN, with Bader's analysis of the density", "program": "our DFT code", "known_error": "In our tests on over 100 crystals, our DFT code's and VASP's mean charges of an element differed by 0.01 e in the median, and by about 0.3 e at most, in perchlorates, where our DFT code's match a calculation with all the electrons."}, "notes": ["Sites are numbered by element in the order of the structure's list, and are given only where an element's atoms differ by 0.05 e or more.", "A Bader charge is not an oxidation state: in a salt it's usually smaller, and in an alloy it also counts how the atoms share the space.", "Our own script averages the atoms' charges, and gives any maximum of the density on a bond between two like atoms of a non-metal or metalloid to those atoms.", "Electrons between the atoms, as in an electride, count as an atom's unless the density has a maximum there.", "The remaining notes are on the crystal's structure and ground state.", "Another structure of this formula, one from OQMD in space group I-43d, lies 22 meV per atom below the crystal."], "values": {"mean_charges_e": {"Ba": 1.08, "Pd": -1.44}, "charges_of_unlike_sites_e": {"Ba1": 1.05, "Ba2": 1.11, "Pd1": -1.25, "Pd2": -1.54}, "mean_basin_volumes_Å3": {"Ba": 30.4, "Pd": 37.0}}, "structure": {"cell": {"a": 5.454, "c": 27.083}, "sites": [["Ba", "6c", 0, 0, 0.1228], ["Ba", "6c", 0, 0, 0.3727], ["Pd", "3a", 0, 0, 0], ["Pd", "6c", 0, 0, 0.2477]], "relaxed_in": "r²SCAN", "starting_structure": "a calculated one from the Alexandria database"}, "ground_state": {"method": "r²SCAN", "program": "our DFT code", "energy_above_hull_meV_per_atom": 41, "magnetic_order": "none"}, "run_times": {"this_property": ["Our DFT code, r²SCAN single point with Bader charges (7 atoms, 500 k-points): 20 s on 4 vCPUs (Intel Xeon)."]}}